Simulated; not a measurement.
{"formula": "PtSnO4", "space_group": "Cmmm", "property": "band gap under pressure", "method": {"name": "r²SCAN, from cells of slightly less and more volume with the shape and atoms relaxed, at 0 K", "program": "dft", "known_error": "In our tests of r²SCAN on nine mostly stiff crystals without moments, the gap's dE/d ln V was on average 1.0 eV from the measured one and its dE/dP 7 meV per GPa, though a soft crystal's error per GPa can be many times that."}, "notes": ["The remaining notes are on the crystal's structure and ground state.", "The ground state's two gaps alone don't show whether spin–orbit coupling has inverted the bands."], "caution": "Some of these results are doubtful; see the notes after them.", "structure": {"cell": {"a": 6.539, "b": 6.599, "c": 3.198}, "sites": [["Pt", "2a", 0, 0, 0], ["Sn", "2c", 0.5, 0, 0.5], ["O", "4g", 0.3047, 0, 0], ["O", "4j", 0, 0.1862, 0.5]], "relaxed_in": "r²SCAN", "starting_structure": "a calculated one from the Open Quantum Materials Database"}, "values": {"gap_slope_with_pressure_meV_per_GPa": 31.5, "gap_slope_with_log_volume_eV": -7.16, "least_direct_gap_slope_with_log_volume_eV": -7.16, "hydrostatic_bulk_modulus_GPa": 227}, "ground_state": {"method": "r²SCAN", "program": "dft", "energy_above_hull_meV_per_atom": 27, "band_gap_eV": 0.16, "band_gap_with_spin_orbit_eV": 0.44, "magnetic_order": "none"}, "notes_on_the_results": {"notes": ["With 1% less and more volume (steps of 0.01 in ln V), and the shape and atoms relaxed, the pressure changes by +2.33 and −2.21 GPa, which is a bulk modulus of 227 GPa. Each 1% of volume changes a by 0.36%, b by 0.46% and c by 0.19%.", "The r²SCAN gap changes by +72 meV when squeezed and by −71 meV when stretched, so dE/d ln V is −7.16 eV and dE/dP is 31.5 meV per GPa.", "The gap stays direct, so the least direct gap has nearly the same slope.", "Spin–orbit coupling may invert the bands, and these values, which leave it out, could then be far off.", "The remaining notes are on the crystal's structure and ground state.", "In r²SCAN, a gap as narrow as this crystal's is often half the real one, or less."]}, "run_times": {"this_property": ["r²SCAN relaxation in a fixed cell, 6 runs (6 atoms, 512 k-points): from 9 s to 16 s (both of those: 3 steps) on 4 vCPUs (Intel Xeon), summing to 65 s.", "r²SCAN single point with band energies, 2 runs (6 atoms): 9 s (300 k-points, bands at 274 k-points) and 12 s (512 k-points, bands at 443 k-points) on 4 vCPUs (Intel Xeon).", "Together these used 5.7 vCPU-minutes."]}}